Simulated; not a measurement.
{"formula": "PdCu5Al2", "space_group": "Pbam", "property": "orbital make-up of the electronic states", "method": {"name": "r²SCAN, with Löwdin's projections of the states", "program": "our DFT code", "known_error": "In our tests on 61 crystals, our DFT code and VASP agreed within 0.05 eV on a centre and 1 point on a share nine times in ten, but another choice of orbitals often changes a share by 10 to 60% of itself, and typically moves a centre by 0.1 eV, or by 0.3 for an early metal's d and 0.7 for a metal's p."}, "notes": ["Our DFT code projects the states on free atoms' orbitals, made orthogonal by Löwdin's method, and our own script averages over energy, so counts and shares are approximate.", "A shell's centre is the mean energy of the middle 80% of its filled states, over all its element's atoms, and its marks are the means around their 10% and 90% points. Its count includes its share of the bonds, so a formally empty shell has one too.", "Energies are from the Fermi level, and states are counted down to −12 eV, or −17 for Al 3p. A shell may have gaps between its marks, so its centre is a mean and needn't be a level. Weight in a distant band can pull a mark far out, and the centre too.", "Densities of states are of both spins, and are converged to about 5%, except beside narrow peaks and in dips. Those at the Fermi level are averaged over about 0.1 eV, so beside a steep edge they take in its tail.", "The rest of the states lies in shells that aren't named, such as most elements' outer s, or in no orbital, as between the atoms. Most metals' empty p shells aren't projected on, so their neighbours' counts and shares take in part of that weight."], "values": {"filled_shells": {"Pd 4d": {"electrons_per_atom": 9.4, "centre_eV": -3.92, "lower_mark_eV": -5.8, "upper_mark_eV": -2.0}, "Cu 3d": {"electrons_per_atom": 9.7, "centre_eV": -3.42, "lower_mark_eV": -4.8, "upper_mark_eV": -2.3}, "Al 3p": {"electrons_per_atom": 2.6, "centre_eV": -4.19, "lower_mark_eV": -7.6, "upper_mark_eV": -0.5}}, "states_at_the_fermi_level_per_eV_per_atom": 0.33, "mean_states_per_eV_per_atom_in_ranges_from_the_fermi_level": {"−1.5 to 0 eV": 0.3, "−0.3 to 0 eV": 0.32, "0 to 0.3 eV": 0.32, "0 to 1.5 eV": 0.26}, "shares_at_the_fermi_level_percent": {"Al 3p": 41, "Cu 3d": 21, "Pd 4d": 10, "the rest": 28}, "states_at_the_fermi_level_per_eV_per_atom_of_its_element": {"Pd 4d": 0.26, "Cu 3d": 0.11, "Al 3p": 0.55}}, "structure": {"cell": {"a": 5.237, "b": 10.478, "c": 3.647}, "sites": [["Pd", "2a", 0, 0, 0], ["Cu", "2c", 0, 0.5, 0], ["Cu", "4g", 0.0103, 0.2551, 0], ["Cu", "4h", 0.2361, 0.6312, 0.5], ["Al", "4h", 0.2412, 0.876, 0.5]], "relaxed_in": "r²SCAN", "starting_structure": "a calculated one from the Alexandria database"}, "ground_state": {"method": "r²SCAN", "program": "our DFT code", "energy_above_hull_meV_per_atom": 41, "magnetic_order": "none"}, "notes_on_the_results": {"notes": ["Within 1.5 eV of the Fermi level the density of states, per eV and atom and averaged over about 0.1 eV, is highest (0.37) at −0.60 eV. Within 1.5 eV of the Fermi level it is lowest (0.20) at the upper end of that range."]}, "run_times": {"this_property": ["Our DFT code, r²SCAN single point with density of states (16 atoms, 280 k-points, 1,638-point k-mesh for the density of states): 40 s on 16 vCPUs (AMD EPYC)."]}}